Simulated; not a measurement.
{"formula": "Ni15GaSb4", "space_group": "P4/mmm", "property": "orbital make-up of the electronic states", "method": {"name": "r²SCAN, with Löwdin's projections of the states", "program": "our DFT code", "known_error": "In our tests on 61 crystals, our DFT code and VASP agreed within 0.05 eV on a centre and 1 point on a share nine times in ten, but another choice of orbitals often changes a share by 10 to 60% of itself, and typically moves a centre by 0.1 eV, or by 0.3 for an early metal's d and 0.7 for a metal's p."}, "notes": ["Our DFT code projects the states on free atoms' orbitals, made orthogonal by Löwdin's method, and our own script averages over energy, so counts and shares are approximate.", "A shell's centre is the mean energy of the middle 80% of its filled states, over all its element's atoms, and its marks are the means around their 10% and 90% points. Its count includes its share of the bonds, so a formally empty shell has one too.", "Energies are from the Fermi level, and states are counted down to −12 eV, or −17 for Ga 4s, Ga 4p, Sb 5s and Sb 5p. A shell may have gaps between its marks, so its centre is a mean and needn't be a level. Weight in a distant band can pull a mark far out, and the centre too.", "Densities of states are of both spins, and are converged to about 5%, except beside narrow peaks and in dips. Those at the Fermi level are averaged over about 0.1 eV, so beside a steep edge they take in its tail.", "The rest of the states lies in shells that aren't named, such as most elements' outer s, or in no orbital, as between the atoms. Most metals' empty p shells aren't projected on, so their neighbours' counts and shares take in part of that weight.", "These states are calculated without spin–orbit coupling, which would split Sb 5p."], "structure": {"cell": {"a": 3.67, "c": 18.204}, "sites": [["Ni", "1a", 0, 0, 0], ["Ni", "2e", 0, 0.5, 0.5], ["Ni", "2g", 0, 0, 0.1966], ["Ni", "2g", 0, 0, 0.3981], ["Ni", "4i", 0, 0.5, 0.0935], ["Ni", "4i", 0, 0.5, 0.2965], ["Ga", "1c", 0.5, 0.5, 0], ["Sb", "2h", 0.5, 0.5, 0.1929], ["Sb", "2h", 0.5, 0.5, 0.3979]], "relaxed_in": "r²SCAN", "starting_structure": "a calculated one from the Alexandria database"}, "values": {"filled_shells": {"Ni 3d": {"electrons_per_atom": 8.9, "centre_eV": -2.05, "lower_mark_eV": -3.9, "upper_mark_eV": -0.8}, "Ga 4s": {"electrons_per_atom": 1.3, "centre_eV": -7.55, "lower_mark_eV": -9.6, "upper_mark_eV": -2.8}, "Ga 4p": {"electrons_per_atom": 2.5, "centre_eV": -4.32, "lower_mark_eV": -7.5, "upper_mark_eV": -2.0}, "Sb 5s": {"electrons_per_atom": 1.6, "centre_eV": -11.13, "lower_mark_eV": -12.8, "upper_mark_eV": -4.6}, "Sb 5p": {"electrons_per_atom": 3.5, "centre_eV": -5.56, "lower_mark_eV": -7.7, "upper_mark_eV": -2.7}}, "states_at_the_fermi_level_per_eV_per_atom": 0.65, "mean_states_per_eV_per_atom_in_ranges_from_the_fermi_level": {"−1.5 to 0 eV": 1.7, "−0.3 to 0 eV": 0.6, "0 to 0.3 eV": 0.76, "0 to 1.5 eV": 0.48}, "shares_at_the_fermi_level_percent": {"Ni 3d": 80, "Sb 5p": 14, "Ga 4p": 1, "Sb 5s": 1, "the rest": 4}, "states_at_the_fermi_level_per_eV_per_atom_of_its_element": {"Ni 3d": 0.69, "Ga 4s": 0.018, "Ga 4p": 0.11, "Sb 5s": 0.019, "Sb 5p": 0.46}}, "ground_state": {"method": "r²SCAN", "program": "our DFT code", "energy_above_hull_meV_per_atom": 26, "magnetic_order": "none"}, "notes_on_the_results": {"notes": ["Within 1.5 eV of the Fermi level the density of states, per eV and atom and averaged over about 0.1 eV, is highest (3.88) at the lower end of that range. Within 1.5 eV of the Fermi level it is lowest (0.26) at the upper end of that range."]}, "run_times": {"this_property": ["Our DFT code, r²SCAN single point with density of states (20 atoms, 300 k-points, 1,296-point k-mesh for the density of states): 80 s on 16 vCPUs (Intel Xeon)."]}}